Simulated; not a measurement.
{"formula": "Cs2TlAgBr6", "space_group": "Fm-3m", "property": "relaxed structure and ground state", "method": {"name": "r²SCAN", "program": "VASP 6.6.1", "in_general": "The crystal is relaxed with density functional theory in VASP, a plane-wave PAW code, using r²SCAN, a meta-GGA functional, with spin. DFT starts from a learned potential's guess (PET-MAD or PET-OMat) where that lies near the starting structure, and from the starting structure too where the guess goes far. A few collinear magnetic orders are tried wherever a moment survives, and the relaxation keeps the starting symmetry unless such an order lowers it. All this is at 0 K, for perfectly ordered crystals, without zero-point energy, spin–orbit coupling, a Hubbard U or long-range dispersion forces. VASP gives the energies, forces and stresses, and our own optimiser moves the atoms and the cell, with the stress corrected for the finite cutoff."}, "structure": {"cell": {"a": 11.158}, "sites": [["Cs", "8c", 0.25, 0.25, 0.25], ["Tl", "4a", 0, 0, 0], ["Ag", "4b", 0.5, 0.5, 0.5], ["Br", "24e", 0.2499, 0, 0]], "relaxed_in": "r²SCAN", "starting_structure": "a calculated one from the Materials Project", "before_relaxation": {"space_group": "Fm-3m", "cell": {"a": 11.148}, "sites": [["Cs", "8c", 0.25, 0.25, 0.25], ["Tl", "4a", 0, 0, 0], ["Ag", "4b", 0.5, 0.5, 0.5], ["Br", "24e", 0.2515, 0, 0]]}}, "values": {"volume_Å3_per_atom": 34.73, "density_g_per_cm3": 5.06, "formation_energy_eV_per_atom": -1.219, "cohesive_energy_eV_per_atom": 2.64, "band_gap_eV": 0.0, "magnetic_order": "none"}, "notes_on_the_results": {"notes": ["Relaxed Cs₂TlAgBr₆: space group Fm-3m, 10 atoms in the primitive cell, 34.73 Å³ per atom, 5.06 g/cm³", "Neighbours: Cs has 12 Br at 3.94 Å [CsBr₁₂ cuboctahedron]. Tl has 6 Br at 2.79 Å [TlBr₆ octahedron]. Ag has 6 Br at 2.79 Å [AgBr₆ octahedron]. Br has 1 Tl at 2.79 Å, 1 Ag at 2.79 Å (Tl–Br–Ag 180°) and 4 Cs at 3.94 Å.", "Formation energy: −1.219 eV per atom, from bcc Cs (space group Im-3m), hcp Tl (space group P6_3/mmc), fcc Ag (space group Fm-3m) and solid Br₂ (space group Cmce).", "Magnetism: no moments. No lower state came from starting with parallel spins.", "Band gap (r²SCAN): none, as the valence and conduction bands overlap, by at least 0.15 eV. The density of states at the Fermi level, averaged over about 0.1 eV, is 0.14 per eV per atom."]}, "run_times": {"this_calculation": ["VASP, r²SCAN single point, 4 runs (10 atoms): from 2.0 min (16 k-points, spin-polarised, light settings) to 4.4 min (4×4×4 k-mesh, spin-polarised, light settings) on 4 vCPUs (AMD EPYC), summing to 12 min.", "The learned potential PET-OMat, finite-difference Hessian to precondition DFT's relaxation (10 atoms): 11 s on 4 vCPUs (AMD EPYC).", "VASP, r²SCAN relaxation (10 atoms, 4×4×4 k-mesh, 3 steps): 6.2 min on 4 vCPUs (AMD EPYC).", "VASP, r²SCAN single point with band energies (10 atoms, 5×5×5 k-mesh, bands at 118 k-points): 17 min on 4 vCPUs (AMD EPYC).", "Together these used 2.4 vCPU-hours."]}}